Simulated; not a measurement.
{"formula": "SrLaCuTeS2", "space_group": "Cmcm", "property": "electric field gradients and quadrupole couplings", "method": {"name": "r²SCAN+rVV10", "program": "dft", "known_error": "In our tests on 74 crystals, 83 quadrupole couplings of various elements lay typically 10% from the measured ones, and within 25% four times in five, though small ones can be far off."}, "notes": ["The gradients are for atoms at rest. Vzz is the tensor's principal value of largest size. A coupling is the size of eQVzz/h, for the isotope's tabulated quadrupole moment Q (Stone, IAEA, INDC(NDS)-0833, 2021).", "Spin–orbit coupling is left out, which can move the gradients at and beside Te. In our tests it moved some heavy elements' by next to nothing, and Bi's in Bi₂Se₃ by over half.", "The remaining notes are on the crystal's structure and ground state.", "r²SCAN+rVV10 puts Cu's and Ag's filled d levels too high, so such a compound's gap is typically 0.6 to 1.1 eV too narrow, and can close."], "structure": {"cell": {"a": 4.138, "b": 13.833, "c": 11.564}, "sites": [["Sr", "4c", 0, 0.2147, 0.25], ["La", "4a", 0, 0, 0], ["Cu", "4c", 0, 0.5202, 0.25], ["Te", "4c", 0, 0.9012, 0.25], ["S", "8f", 0, 0.3767, 0.5912]], "relaxed_in": "r²SCAN+rVV10", "starting_structure": "a calculated one from the Open Quantum Materials Database"}, "values": {"sites": {"Sr": {"Vzz_1e21_V_per_m2": -3.94, "asymmetry": 0.2, "isotope": "87Sr", "quadrupole_coupling_size_MHz": 29.0, "highest_NQR_line_MHz": 4.82}, "La": {"Vzz_1e21_V_per_m2": 7.43, "asymmetry": 0.5, "isotope": "139La", "quadrupole_coupling_size_MHz": 37.0, "highest_NQR_line_MHz": 7.72}, "Cu": {"Vzz_1e21_V_per_m2": 2.1, "asymmetry": 0.71, "Vzz_axis": "along a", "isotope": "63Cu", "quadrupole_coupling_size_MHz": 11.2, "highest_NQR_line_MHz": 6.05}, "Te": {"Vzz_1e21_V_per_m2": -12.1, "asymmetry": 0.14}, "S": {"Vzz_1e21_V_per_m2": 4.84, "asymmetry": 0.17, "isotope": "33S", "quadrupole_coupling_size_MHz": 8.12, "highest_NQR_line_MHz": 4.08}}}, "ground_state": {"method": "r²SCAN+rVV10", "program": "dft", "energy_above_hull_meV_per_atom": 80, "magnetic_order": "none"}, "notes_on_the_results": {"notes": ["By Löwdin's projections, Cu's d orbitals hold 9.78 electrons, and dxy + dx²−y² − (dxz + dyz)/2 − dz² is −0.02, with z along the axis of Vzz. These counts move charge from anions to cations, so they compare only between sites with like neighbours, and to about 0.03 electron. A positive imbalance makes Vzz more positive, but uneven p orbitals, which aren't counted, often outweigh it."]}, "run_times": {"this_property": ["r²SCAN+rVV10 single point with electric field gradients (12 atoms, 108 k-points): 25 s on 4 vCPUs (AMD EPYC).", "r²SCAN+rVV10 single point (12 atoms, 108 k-points): 35 s on 4 vCPUs (AMD EPYC).", "Together these used 4.0 vCPU-minutes."]}}